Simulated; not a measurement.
{"formula": "Ba2HgSb2", "space_group": "Cmc2_1", "property": "Bader charges", "method": {"name": "r²SCAN+rVV10, with Bader's analysis of the density", "program": "our DFT code", "known_error": "In our tests on over 100 crystals, our DFT code's and VASP's mean charges of an element differed by 0.01 e in the median, and by about 0.3 e at most, in perchlorates, where our DFT code's match a calculation with all the electrons."}, "notes": ["Sites are numbered by element in the order of the structure's list, and are given only where an element's atoms differ by 0.05 e or more.", "A Bader charge is not an oxidation state: in a salt it's usually smaller, and in an alloy it also counts how the atoms share the space.", "Our own script averages the atoms' charges, and gives any maximum of the density on a bond between two like atoms of a non-metal or metalloid to those atoms.", "The values leave out spin–orbit coupling.", "The remaining notes are on the crystal's structure and ground state.", "The ground state's two gaps alone don't show whether spin–orbit coupling has inverted the bands.", "With spin–orbit coupling a gap in r²SCAN+rVV10 is usually too narrow, unless the bands are inverted, so it needn't be nearer the real one than the gap without."], "caution": "The crystal's structure or ground state is in some doubt; see the notes after the results.", "structure": {"cell": {"a": 4.904, "b": 18.288, "c": 8.347}, "sites": [["Ba", "4a", 0, 0.0285, 0], ["Ba", "4a", 0, 0.207, 0.3305], ["Hg", "4a", 0, 0.4097, 0.1561], ["Sb", "4a", 0, 0.1685, 0.7349], ["Sb", "4a", 0, 0.4333, 0.7901]], "relaxed_in": "r²SCAN+rVV10", "starting_structure": "a calculated one, made by putting other elements into a structure from the Materials Project or the Crystallography Open Database and relaxing it with the learned potential PET-OMat"}, "values": {"mean_charges_e": {"Ba": 1.3, "Hg": -0.33, "Sb": -1.14}, "charges_of_unlike_sites_e": {"Sb1": -1.07, "Sb2": -1.2}, "mean_basin_volumes_Å3": {"Ba": 30.5, "Hg": 30.6, "Sb": 47.7}}, "ground_state": {"method": "r²SCAN+rVV10", "program": "our DFT code", "energy_above_hull_meV_per_atom": 23, "magnetic_order": "none"}, "notes_on_the_results": {"notes": ["The remaining notes are on the crystal's structure and ground state.", "The crystal lies 23 meV per atom above another structure of this formula, one built by analogy with a form of Ba₂HgBi₂, in space group Pbcm.", "In r²SCAN+rVV10, a gap as narrow as this crystal's is often half the real one, or less."]}, "run_times": {"this_property": ["Our DFT code, r²SCAN+rVV10 single point with Bader charges (10 atoms, 144 k-points): 72 s on 4 vCPUs (Intel Xeon)."]}}